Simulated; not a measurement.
{"formula": "NaF", "space_group": "Fm-3m", "property": "the elastic constants, and the bulk, shear and Young's moduli", "method": {"name": "small strains, starting from the crystal as relaxed in MS2", "program": "VASP 6.6.1", "run_in": "MS2", "as_run": ["VASP strained the relaxed crystal, in MS2."], "in_general": "The cell is strained slightly along each independent direction, its atoms are relaxed, and the elastic constants are read from the stresses, in the ground state's own method and magnetic order. The moduli are Hill's means for a dense polycrystal at 0 K. They say how a perfect crystal gives at first, and nothing of when it yields or breaks. Our DFT code, VASP or ABINIT gives the forces and stresses, and our own scripts fit the constants to them. Outside our DFT code they also relax the atoms, and they correct VASP's stress for its cutoff."}, "notes": ["VASP strained the relaxed crystal, in MS2."], "values": {"bulk_modulus_in_GPa": 51, "shear_modulus_in_GPa": 34, "Young's_modulus_in_GPa": 83}, "structure": {"cell": {"a": 4.603}, "sites": [["Na", "4a", 0, 0, 0], ["F", "4b", 0.5, 0.5, 0.5]], "relaxed_in": "MS2", "starting_structure": "a measured one from the Crystallography Open Database"}, "notes_on_the_results": {"notes": ["Elastic constants in GPa (atoms relaxed under strains of about 1%): C₁₁ = 110, C₁₂ = 22.2, C₄₄ = 28.1.", "A polycrystal, by Hill's mean: bulk modulus 51.4 GPa, shear modulus 33.6 GPa, Young's modulus 82.7 GPa, Poisson's ratio 0.23."]}, "run_times": {"this_calculation": ["The learned potential PET-OMat, finite-difference Hessian to precondition DFT's relaxation, 2 runs (2 atoms): 1 s each on 4 vCPUs (AMD EPYC).", "VASP, MS2 relaxation in a fixed cell for the elastic constants, 2 runs (2 atoms, 9×9×9 k-mesh, 1 step): 22 to 24 s each on 4 vCPUs (AMD EPYC).", "Together these used 3.2 vCPU-minutes."]}}